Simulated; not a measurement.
{"formula": "K2RhNp3O12", "space_group": "P1", "property": "orbital make-up of the electronic states", "method": {"name": "r²SCAN+U (U = 1 eV on Np), with Löwdin's projections of the states", "program": "dft", "known_error": "We haven't tested it with a U on an f shell, and without a U another choice of orbitals often changes a share by 10 to 60% of itself, and typically moves a centre by 0.1 eV, or by 0.3 for an early metal's d and 0.7 for a metal's p."}, "notes": ["The DFT code projects the states on free atoms' orbitals, made orthogonal by Löwdin's method, and our own script averages over energy, so counts and shares are approximate.", "A shell's centre is the mean energy of the middle 80% of its filled states, over all its element's atoms, and its marks are the means around their 10% and 90% points. Its count includes its share of the bonds, so a formally empty shell has one too.", "What a shell has below the lowest energy that is counted, as in the 2s bands of N, O and F, is left out, so its count can be short.", "Energies are from the valence-band top, and states are counted down to −12 eV, or −17 for K 3p. A shell may have gaps between its marks, so its centre is a mean and needn't be a level. Weight in a distant band can pull a mark far out, and the centre too.", "The U lowers the filled states of the shell that it acts on and raises the empty ones, so these figures depend on its size.", "In reality the 5f states of Np are much changed by spin–orbit coupling and by correlation, which are left out, so their figures are only a rough guide.", "The shares of the highest filled and the lowest empty state are means over any states that are degenerate with them. Those within 0.3 eV can differ, since a flatter band nearby can outweigh that state.", "The rest of the states lies in shells that aren't named, such as most elements' outer s, or in no orbital, as between the atoms. Most metals' empty p shells aren't projected on, so their neighbours' counts and shares take in part of that weight.", "The d shell of Np is wide enough to take in part of the neighbours' states, so its weight in the filled states can be too high.", "The remaining notes are on the crystal's structure and ground state.", "The ground state's moments on neptunium are the spins alone, without the orbital moments that spin–orbit coupling brings. The real moments on neptunium, and their order, may be quite different, or they may vanish.", "The magnetic orders were compared without spin–orbit coupling, which is strong on Rh, and can change which is lowest.", "r²SCAN+U can choose the wrong magnetic order, or give one to a crystal that really has none."], "caution": "The crystal's structure or ground state is in some doubt; see the notes after the results.", "structure": {"cell": {"a": 7.456, "b": 7.471, "c": 7.516, "alpha": 63, "beta": 62.96, "gamma": 63.89}, "sites": [["K", "1a", 0, 0, 0], ["K", "1a", 0.3531, 0.3389, 0.1799], ["Rh", "1a", 0.8091, 0.5381, 0.5897], ["Np", "1a", 0.3093, 0.5421, 0.5902], ["Np", "1a", 0.8062, 0.5406, 0.0896], ["Np", "1a", 0.8074, 0.0389, 0.5889], ["O", "1a", 0.1091, 0.4823, 0.9346], ["O", "1a", 0.112, 0.4799, 0.5271], ["O", "1a", 0.1476, 0.8387, 0.5292], ["O", "1a", 0.4687, 0.2447, 0.6506], ["O", "1a", 0.5054, 0.5887, 0.2456], ["O", "1a", 0.5072, 0.5936, 0.6604], ["O", "1a", 0.7493, 0.8432, 0.5356], ["O", "1a", 0.7587, 0.8719, 0.8974], ["O", "1a", 0.7617, 0.46, 0.8892], ["O", "1a", 0.8663, 0.2075, 0.2786], ["O", "1a", 0.8663, 0.6062, 0.291], ["O", "1a", 0.8744, 0.2323, 0.6396]], "relaxed_in": "r²SCAN+U (U = 1 eV on Np)", "starting_structure": "a calculated one from the Alexandria database"}, "values": {"filled_shells": {"K 3p": {"electrons_per_atom": 6.0, "centre_eV": -12.81, "lower_mark_eV": -12.9, "upper_mark_eV": -12.7}, "Rh 4d": {"electrons_per_atom": 6.8, "centre_eV": -3.31, "lower_mark_eV": -5.9, "upper_mark_eV": -0.2}, "Np 6d": {"electrons_per_atom": 1.6, "centre_eV": -3.93, "lower_mark_eV": -5.3, "upper_mark_eV": -2.2}, "Np 5f": {"electrons_per_atom": 3.6, "centre_eV": -2.05, "lower_mark_eV": -3.8, "upper_mark_eV": -0.8}, "O 2p": {"electrons_per_atom": 4.5, "centre_eV": -2.96, "lower_mark_eV": -5.0, "upper_mark_eV": -1.2}}, "shares_within_0.3_eV_of_the_valence_band_top_percent": {"Rh 4d": 44, "O 2p": 40, "Np 5f": 11, "Np 6d": 2, "the rest": 3}, "shares_within_0.3_eV_of_the_conduction_band_bottom_percent": {"Rh 4d": 53, "O 2p": 30, "Np 5f": 12, "Np 6d": 3, "the rest": 2}, "shares_of_the_highest_filled_state_percent": {"Rh 4d": 48, "O 2p": 47, "Np 6d": 3, "the rest": 1}, "shares_of_the_lowest_empty_state_percent": {"Rh 4d": 55, "O 2p": 25, "Np 5f": 13, "Np 6d": 4, "the rest": 2}, "other_spins_edge_below_the_valence_band_top_eV": 0.18, "other_spins_edge_above_the_conduction_band_bottom_eV": 1.16, "top_and_bottom_have_opposite_spins": false}, "ground_state": {"method": "r²SCAN+U", "program": "dft", "energy_above_hull_meV_per_atom": 99, "magnetic_order": "ferrimagnetic"}, "notes_on_the_results": {"notes": ["The highest energy at which K 3p holds most of the states is −12.66 eV, and the next band begins 6.25 eV above that.", "The remaining notes are on the crystal's structure and ground state.", "The crystal's relaxation moved far from the starting structure.", "The crystal's relaxation began in space group R-3m with 18 atoms in the primitive cell, and didn't keep that symmetry.", "The electrons with a U may settle in several states, and this is the lowest that a search found in this cell.", "The crystal has moments on Rh, which has no U, and in our tests on such compounds so narrow a gap in r²SCAN+U was typically a seventh of HSE06's."]}, "run_times": {"this_property": ["r²SCAN+U single point with density of states (18 atoms, 5×5×5 k-mesh, 9×9×9 k-mesh for the density of states, spin-polarised): 13 min on 16 vCPUs (Intel Xeon)."]}}